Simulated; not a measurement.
{"formula": "C12H7Cl2NO6", "space_group": "Pc", "property": "Bader charges", "method": {"name": "r²SCAN+rVV10, with Bader's analysis of the density", "program": "our DFT code", "known_error": "In our tests on over 100 crystals, our DFT code's and VASP's mean charges of an element differed by 0.01 e in the median, and by about 0.3 e at most, in perchlorates, where our DFT code's match a calculation with all the electrons."}, "notes": ["Sites are numbered by element in the order of the structure's list, and are given only where an element's atoms differ by 0.05 e or more.", "A Bader charge is not an oxidation state: in a salt it's usually smaller, and in an alloy it also counts how the atoms share the space.", "Our own script averages the atoms' charges, and gives any maximum of the density on a bond between two like atoms of a non-metal or metalloid to those atoms."], "caution": "The crystal's structure or ground state is in some doubt; see the notes after the results.", "structure": {"cell": {"a": 9.436, "b": 6.023, "c": 11.515, "beta": 111.97}, "sites": [["C", "2a", 0, 0.012, 0], ["C", "2a", 0.0347, 0.2098, 0.9372], ["C", "2a", 0.085, 0.4163, 0.3213], ["C", "2a", 0.1502, 0.3572, 1.0037], ["C", "2a", 0.1756, 0.4538, 0.4452], ["C", "2a", 0.434, 0.1219, 0.893], ["C", "2a", 0.436, 0.324, 0.8169], ["C", "2a", 0.5528, 0.0729, 1.0001], ["C", "2a", 0.5683, 0.4593, 0.8559], ["C", "2a", 0.6889, 0.2097, 0.0409], ["C", "2a", 0.6919, 0.4194, 0.9655], ["C", "2a", 0.9492, 0.2525, 0.8121], ["H", "2a", 0.0941, 0.2723, 0.2684], ["H", "2a", 0.2195, 0.3265, 0.1012], ["H", "2a", 0.2448, 0.0695, 0.7649], ["H", "2a", 0.2634, 0.3359, 0.4956], ["H", "2a", 0.8538, 0.2338, 0.4623], ["H", "2a", 0.8609, 0.1422, 0.753], ["H", "2a", 0.9108, 0.4672, 0.6643], ["O", "2a", 0.0737, 0.0367, 0.6087], ["O", "2a", 0.3087, -0.0022, 0.3463], ["O", "2a", 0.3178, 0.3574, 0.7248], ["O", "2a", 0.8033, 0.1663, 0.1323], ["O", "2a", 0.8102, 0.4606, 0.5116], ["O", "2a", 0.8808, 0.097, 0.4241], ["N", "2a", 0.9765, 0.4367, 0.7591], ["Cl", "2a", 0.5499, 0.1556, 0.589], ["Cl", "2a", 0.5652, 0.3118, 0.2653]], "relaxed_in": "r²SCAN+rVV10", "starting_structure": "a measured one from the Crystallography Open Database"}, "values": {"mean_charges_e": {"C": 0.54, "H": 0.36, "O": -1.21, "N": -1.37, "Cl": -0.22}, "charges_of_unlike_sites_e": {"C1": 1.73, "C2": 0.03, "C3": 0.51, "C4": 0.0, "C5": 0.04, "C6": 0.65, "C7": 0.99, "C8": 0.12, "C9": 0.06, "C10": 1.03, "C11": 0.86, "C12": 0.51, "H1": 0.16, "H2": 0.14, "H3": 0.65, "H4": 0.14, "H5": 0.67, "H6": 0.2, "H7": 0.56, "O1": -1.24, "O2": -1.2, "O3": -1.17, "O4": -1.16, "O5": -1.23, "O6": -1.23}, "mean_basin_volumes_Å3": {"C": 8.9, "H": 3.8, "O": 16.3, "N": 13.8, "Cl": 28.7}}, "ground_state": {"method": "r²SCAN+rVV10", "program": "our DFT code", "energy_above_hull_meV_per_atom": 274, "magnetic_order": "none"}, "notes_on_the_results": {"notes": ["The remaining notes are on the crystal's structure and ground state.", "The crystal's relaxation moved far from the starting structure.", "Its volume ends 8% smaller and its cell's a ends 12% shorter than in the measured structure from which it began. The calculation leaves out thermal and zero-point expansion.", "In our tests on crystals of molecules, so narrow a gap in r²SCAN+rVV10 was typically 25 to 40% narrower than HSE06's, which may itself be too narrow."]}, "run_times": {"this_property": ["Our DFT code, r²SCAN+rVV10 single point with Bader charges (56 atoms, 72 k-points): 37 s on 16 vCPUs (AMD EPYC)."]}}